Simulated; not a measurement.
{"formula": "InF3", "space_group": "R-3c", "property": "the gap in a hybrid whose exact exchange follows the crystal's screening at every distance", "method": {"name": "a range-separated dielectric-dependent hybrid, starting from the crystal as relaxed in r²SCAN", "program": "dft", "run_in": "DD-RSH-CAM with spin–orbit coupling", "in_general": "DD-RSH-CAM (Chen et al., 2018, Phys. Rev. Materials 2, 073803) has full exact exchange at short range, and at long range a share 1/ε∞, by r²SCAN. Elements beyond Ni bring spin–orbit coupling, except beside some lanthanides. Zero-point motion is omitted. On 37 semiconductors without O or Cu, at measured cells, its mean error was 0.16 eV, and plain HSE06's 0.22. Many oxides' gaps are 0.5 to 1 eV too wide. The DFT code gives the permittivity, the screening and the levels. Our own scripts fit the range, and find the band edges, taking levels between the k-mesh's points from a like hybrid of shorter range.", "caveats": ["DD-RSH-CAM tends to overestimate gaps over 10 eV. In our tests four that it put at 13.7 to 23.7 eV were 0.6 to 2.1 eV too wide, with zero-point motion allowed for."]}, "notes": ["The DFT code calculated the crystal as relaxed in r²SCAN, with no atom moved, and made its orbitals self-consistent in the dielectric-dependent hybrid DD-RSH-CAM. Here its share of exact exchange falls from 100% at short range to 44.9% at long range, and the rest is PBE's. The share is half way down when two electrons are 0.34 Å apart.", "DD-RSH-CAM tends to overestimate gaps over 10 eV. In our tests four that it put at 13.7 to 23.7 eV were 0.6 to 2.1 eV too wide, with zero-point motion allowed for."], "structure": {"cell": {"a": 5.296, "c": 14.602}, "sites": [["In", "6b", 0, 0, 0], ["F", "18e", 0.3671, 0, 0.25]], "relaxed_in": "r²SCAN", "starting_structure": "a measured one from the Crystallography Open Database"}, "values": {"band_gap_by_DD-RSH-CAM_in_eV": 10.4, "excess_of_the_least_direct_gap_over_the_band_gap_by_DD-RSH-CAM_in_eV": 0, "electronic_permittivity_by_r²SCAN": 2.23, "inverse_range_of_the_screening_in_Å⁻¹": 1.41}, "notes_on_the_results": {"notes": ["The share at long range is the inverse of the electronic permittivity, which by perturbation theory in r²SCAN is 2.23, the mean of the principal values 2.21, 2.21 and 2.26.", "The inverse range, μ = 1.41 Å⁻¹, is fitted to the screening, as calculated at 494 wavevectors in the random-phase approximation on r²SCAN's bands.", "Band gap in DD-RSH-CAM, with spin–orbit coupling: 10.40 eV, direct, at Γ. Without the coupling the band gap is 10.41 eV."]}, "run_times": {"this_calculation": ["r²SCAN DFPT permittivity and Born charges with their ground state (8 atoms, 108 k-points): 36 s on 4 vCPUs (AMD EPYC).", "RPA@r²SCAN dielectric matrix at one q-point with its ground state (8 atoms, 4 k-points, 1,061 empty bands, 150 eV screening cutoff): 5 s on 16 vCPUs (AMD EPYC).", "DD-RSH-CAM single point (8 atoms, 50 k-points): 12 s on 16 vCPUs (Intel Xeon).", "DD-RSH-CAM's screened stand-in single point with band energies (8 atoms, 50 k-points, bands at 3 k-points): 21 s on 16 vCPUs (AMD EPYC).", "r²SCAN+SOC single point with band energies (8 atoms, 4×4×4 k-mesh, with a search for the band edges over many further k-points): 14 s on 16 vCPUs (AMD EPYC).", "DD-RSH-CAM+SOC single point (8 atoms, 50 k-points): 2.1 min on 16 vCPUs (Intel Xeon).", "DD-RSH-CAM's screened stand-in+SOC single point with band energies (8 atoms, 50 k-points, bands at 1 k-point): 40 s on 16 vCPUs (AMD EPYC).", "Together these used 61 vCPU-minutes."]}}